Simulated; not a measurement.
{"step": "Hf(NH)* → Hf* + NH*", "face": "HfN(100)", "about": "Part of a network of reactions for the thermal atomic layer deposition of HfN on itself. The slab was cut from the crystal at rev-vdW-DF2's lattice (a = 4.529 Å), and is 6.9 Å thick, with its lowest 50% of atoms held and Hf and N outermost. In rev-vdW-DF2 it had the lowest surface energy of 6 endings with the film's own formula, of 6 low-index faces that aren't polar, each in its smallest cell. In rev-vdW-DF2's tests of this slab with Cl, CO and an adatom, a finer k-mesh than the energies' moved an energy of adsorption by up to 0.02 eV (1.1%), a wider cell (where the site was the same) by 0.01 eV (0.6%), and more held layers by 0.07 eV (3.0%), where the percentages are of those energies' mean size. Its low work function can bring the program's warning of density in the vacuum, but 7.5 Å more vacuum moved the energies of NH₃, NH₂ and Br by at most 0.001 eV (0.1% of their binding). Vibrations are taken on a rigid slab, so by the reduced mass the stretch of a bond to one of its N, other than H's, can be a quarter or more too low.", "method": "Plane-wave PAW DFT in our DFT code. rev-vdW-DF2 made the structures and vibrations, from starts that learned potentials proposed, and r²SCAN+rVV10, optB88-vdW and RPBE are single points on those structures. optB88-vdW is close kin to rev-vdW-DF2, so their agreement shows little, and RPBE has no dispersion, so it binds large fragments too weakly. A star marks what is adsorbed. Each fragment is alone in its cell on a clean face, where a film that grows is crowded and rough. Energies are electronic, with no zero-point energy unless they say so. The slab is Hf40N40, with its lowest 40 atoms held, in a cell of 1.03 nm² by 22.5 Å, with a dipole correction. Its k-mesh is 2×2 shifted for structures and 3×3 for energies, which are extrapolated from a Gaussian smearing of 0.2 eV. Each energy had a search for lower electronic states. rev-vdW-DF2's also tested for a magnet, and the other methods have spin only where it found one. Wavenumbers are with the slab held still, so by the reduced mass the stretch of a bond to one of its atoms is too low, by up to about half where that atom is much the lighter. Reactants and products are each at their lowest found, and apart, from runs that aren't among those timed here. Atoms count as bonded within 1.22 times the sum of their covalent radii plus 0.1 Å, and hollows of different stacking aren't told apart.", "search": "The learned potential PET-MAD began 18 scans and 40 guesses with the bonds half made, and refined the lowest, which it also tried at 24 other places. Another learned potential climbed from 32 copies of the lowest tops. DFT tried 2 of the lowest paths, and a lower one may exist. Moves between sites and conformers are taken to be faster than the step. One calculator jumped between all these structures, which is the likely cause of any warning on its trajectory's energy.", "known_errors": ["Against 15 barriers of small molecules on Ru, Rh, Ir and NiAl, derived from measurements (three are those of functionals that match molecular beams, one of them RPBE), the mean absolute error was 0.41 eV (46% of the mean size) in rev-vdW-DF2, 0.50 (55%) in r²SCAN+rVV10, 0.35 (39%) in optB88-vdW and 0.16 (18%) in RPBE. On average rev-vdW-DF2 put the 7 from the gas 0.56 eV (77%) too low, the 5 splittings on the surface 0.29 eV (31%) too low and the 3 recombinations 0.28 eV (22%) too high. In rev-vdW-DF2, 29 differences between them of over 0.2 eV (0.87 on average) were 58% off, and 86% had the right sign. So rev-vdW-DF2 missed our pass mark (0.2 eV and 25%, with differences under 50% off and 85% right in sign). RPBE met it. Trends between faces are barely tested. No measured case had a halogen, a precursor or a large ligand, or was on Mo or a silicide.", "In all 26 whole reactions that were checked against tabulated enthalpies (of metal halides, carbonyls and RuO₄), all four methods put the way from the gaseous precursor to the film too far uphill, by a mean 1.6 to 1.9 eV a molecule (47% to 57% of the mean size). Their spread doesn't show this error, and how it's shared among the steps is unknown.", "A random 162 steps were searched again on PET-MAD alone, about three times as hard and from another seed. In rev-vdW-DF2 its top was over 0.1 eV lower (about 14% of a typical barrier) in 24, and that much higher in 11. Only 10 of the lower ones were converged saddles that lead to the products, and those were at most 0.5 eV lower.", "As a test of the program alone, VASP made r²SCAN+rVV10 single points on the same structures for 1099 steps of smaller fragments without spin. Its barriers differed from our DFT code's by a mean 0.004 eV (0.6% of their mean size), and by at most 0.03."], "outcome": "The top is a saddle that was converged on DFT's forces, with a negative curvature along its mode. DFT relaxations from its two sides gave the structures before and after it. Those could stop at 0.05 eV/Å, so either may be a shelf and no true minimum.", "top_above_the_reactants_eV": {"rev-vdW-DF2": 2.36, "r²SCAN+rVV10": 2.21, "optB88-vdW": 2.28, "RPBE": 2.31, "range": "0.15 eV, 7% of their mean size (0.15 eV without RPBE)"}, "reaction_energy_eV": {"rev-vdW-DF2": 2.16, "r²SCAN+rVV10": 1.96, "optB88-vdW": 2.03, "RPBE": 1.91, "range": "0.25 eV, 12% of their mean size (0.20 eV without RPBE)", "signs": "agree"}, "rates": {"about": "By transition-state theory, at kT/h over the highest in free energy of the top and the two sides, with no tunnelling, diffusion or count of equivalent paths. Where two fragments meet, a constant is per site, and is to be multiplied by both coverages. The adsorbate's atoms vibrate harmonically on a rigid slab, with imaginary modes and those under 50 cm⁻¹ raised to that, which understates the entropy of what is loosely bound.", "°C": [200, 300, 400], "forward": {"rev-vdW-DF2_zero_point_change_to_the_top_eV": 0.0, "rev-vdW-DF2_prefactor_over_the_top_at_300_°C_per_s": "1.9e+12", "log10_rate_constant_per_s": {"rev-vdW-DF2": [-12.9, -8.5, -5.4], "r²SCAN+rVV10": [-11.3, -7.2, -4.3], "optB88-vdW": [-12.0, -7.8, -4.8], "RPBE": [-12.3, -8.0, -5.0], "range": [1.6, 1.3, 1.1], "range_without_RPBE": [1.6, 1.3, 1.1]}}, "backward": {"rev-vdW-DF2_zero_point_change_to_the_top_eV": -0.01, "rev-vdW-DF2_prefactor_over_the_top_at_300_°C_per_s": "1.3e+12", "log10_rate_constant_per_s": {"rev-vdW-DF2": [10.2, 10.5, 10.8], "r²SCAN+rVV10": [9.6, 10.0, 10.3], "optB88-vdW": [9.6, 10.1, 10.4], "RPBE": [8.0, 8.7, 9.2], "range": [2.2, 1.8, 1.6], "range_without_RPBE": [0.6, 0.5, 0.5]}}}, "in_rev-vdW-DF2": {"apart": {"Hf(NH)*": "Hf to 4 Hf and 1 N; N to 1 Hf", "Hf*": "Hf to 4 Hf and 1 N", "NH*": "N to 1 Hf"}, "along_the_path": {"before": {"eV_against_the_top_on_the_structures_mesh": -2.3, "parting_Hf1–N2_Å": 1.96, "bonded": "Hf to 4 Hf and 1 N; N to 1 Hf"}, "top": {"eV_against_the_top_on_the_structures_mesh": 0.0, "parting_Hf1–N2_Å": 2.99, "bonded": "Hf to 4 Hf and 1 N; N to 2 Hf"}, "after": {"eV_against_the_top_on_the_structures_mesh": -0.12, "parting_Hf1–N2_Å": 3.71, "bonded": "Hf to 4 Hf and 1 N; N to 2 Hf"}}, "at_the_top": {"bonds_to_the_slab_Å": {"Hf1–N(s)": [2.08], "Hf1–Hf(s)": [2.91, 2.99, 3.22, 3.24], "N2–Hf(s)": [2.17, 2.29]}, "own_bonds_Å": {"N2–H3": 1.04}, "bader_charge_e": -0.69, "bader_charges_e": {"Hf1": 0.45, "N2": -1.41, "H3": 0.27}, "work_function_eV": {"clean": 2.87, "with_it": 3.11}, "d_band_centre_of_the_bonded_atoms_when_clean_eV": 1.44, "moment_of_the_cell_μB": 1.16, "largest_move_of_a_slab_atom_Å": 0.37, "wavenumbers_cm-1": "99i 75 93 147 276 458 605 758 3240", "structure_Å": "Hf1 0.00 0.00 2.01; N2 2.93 -0.51 1.74; H3 3.17 -1.29 2.38; Hf(s) 1.77 -1.15 0.01; Hf(s) -1.30 -2.14 -0.01; Hf(s) 0.71 2.01 -0.08; Hf(s) -2.38 0.91 0.01; N(s) -0.28 -0.08 -0.05; Hf(s) 4.56 -0.12 0.17"}}, "run_times": ["a search for a fragment's poses with the learned potential PET-MAD (83 atoms): 82 s on 16 vCPUs (AMD EPYC).", "a search for a step's saddles with the learned potential PET-MAD (83 atoms): 366 s on 16 vCPUs (Intel Xeon).", "rev-vdW-DF2 search for a saddle and its ends in our DFT code, with the learned potential PET-MAD choosing the steps (83 atoms): 1,455 s on 16 vCPUs (AMD EPYC).", "rev-vdW-DF2 relaxation of a slab in our DFT code (80 atoms): 41 s on 16 vCPUs (AMD EPYC).", "rev-vdW-DF2 single point on a slab in our DFT code, with a search for lower electronic states, 3 runs (80 to 83 atoms): 29 to 1,624 s each on 16 vCPUs (AMD EPYC, Intel Xeon).", "r²SCAN+rVV10 single point on a slab in our DFT code, with a search for lower electronic states, 2 runs (80 to 83 atoms): 399 to 1,767 s each on 16 vCPUs (AMD EPYC, Intel Xeon).", "optB88-vdW single point on a slab in our DFT code, with a search for lower electronic states, 2 runs (80 to 83 atoms): 164 to 560 s each on 16 vCPUs (Intel Xeon).", "RPBE single point on a slab in our DFT code, with a search for lower electronic states, 2 runs (80 to 83 atoms): 51 to 652 s each on 16 vCPUs (AMD EPYC, Intel Xeon).", "searches for saddles and their ends with a learned potential, and not DFT (83 atoms): 17 s on one shared H100.", "rev-vdW-DF2 force constants of an adsorbate by finite differences in our DFT code (83 atoms): 652 s on 16 vCPUs (AMD EPYC)."]}